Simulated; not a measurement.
{"formula": "Sc5As4S", "space_group": "Immm", "property": "optical response and colour of a metal", "method": {"name": "r²SCAN", "program": "dft", "known_error": "In our tests on 21 metals, its reflectance near 633 nm missed the measured one by 4 percentage points in the median, but by 19 to 28 in copper, TiN and AuAl₂, and in an earlier test by 38 in VN."}, "notes": ["The spectrum is that of independent particles, without local fields or spin–orbit coupling. The free electrons' damping isn't calculated, but taken as 0.1 eV. The transitions between bands are smeared by 0.1 eV, and their lifetimes, which would smooth peaks and dips, are left out.", "A reflectance is a flat surface's at normal incidence, and the colour is that of its mirror reflection in daylight. They and ε are means over polarisations. The film is free-standing and has that mean ε, and the sunlight is AM1.5G. The sphere is far smaller than the wavelength, and a value for a range is a mean over photon energy.", "The lowest plasmon is taken as the first energy at which ε₁ rises through zero with an ε₂ under 2, or under 5 if that zero is sharp. The strongest peak of energy loss can lie far higher."], "values": {"unscreened_plasma_energy_of_free_electrons_eV": 3.51, "least_unscreened_plasma_energy_over_polarisations_eV": 3.41, "polarisation_of_plasmon_and_onset": "none, as they are those of the mean ε", "lowest_plasmon_eV": 0.89, "interband_onset_eV": null, "width_of_clear_window_above_plasmon_eV": 0.0, "reflectance_percent": {"450 nm": 39, "550 nm": 39, "633 nm": 37, "650 nm": 37}, "permittivity_at_633_nm": {"ε1": 10, "ε2": 10}, "interband_ε2": {"0.5 eV": 1.9, "0.75 eV": 1.5, "1 eV": 3.0, "1.25 eV": 6.9, "1.5 eV": 8.5, "2 eV": 10, "3 eV": 11, "5 eV": 8.4}, "colour_CIELAB": {"L*": 69, "a*": -2, "b*": 0, "C*": 2}, "sunlight_absorbed_by_an_opaque_piece_percent": 60, "daylight_through_a_10_nm_film_percent": 35, "width_of_hyperbolic_range_eV": 0.0, "absorption_of_a_small_sphere_in_water_um2_per_um3": {"400 to 700 nm": 12, "700 to 1350 nm": 5.7}, "mean_interband_ε2_from_800_to_2500_nm": 4.3}, "structure": {"cell": {"a": 3.839, "b": 5.425, "c": 19.173}, "sites": [["Sc", "2a", 0, 0, 0], ["Sc", "4i", 0, 0, 0.2001], ["Sc", "4i", 0, 0, 0.3998], ["As", "4j", 0.5, 0, 0.0989], ["As", "4j", 0.5, 0, 0.3014], ["S", "2d", 0.5, 0, 0.5]], "relaxed_in": "r²SCAN", "starting_structure": "a calculated one from the Alexandria database"}, "ground_state": {"method": "r²SCAN", "program": "dft", "energy_above_hull_meV_per_atom": 3, "magnetic_order": "none"}, "notes_on_the_results": {"notes": ["The free electrons' plasma energy is 3.51 eV (3.5 along a, 3.6 along b and 3.4 along c). With the transitions between bands, the lowest plasmon lies at 0.89 eV, where the mean ε₁ rises through zero and ε₂, with the free electrons' part, is 3.8. With such a loss a zero counts only if its width is under a fifth of its energy, and this one's width is 0.17 eV, which depends on the assumed damping. By axis, the lowest plasmons are: none under 8 eV (a zero at 0.88 eV is too damped) along a, none under 8 eV (a zero at 0.88 eV is too damped) along b and 0.90 eV along c.", "Up to 8 eV, the mean ε₂ of the transitions between bands has a local peak of 12 at 2.4 eV. It is already over 1 at 0.3 eV, the lowest energy that is looked at, so no onset is given. It is over 1 at the plasmon, so no clear window, in which it would stay under 1, opens there.", "Between 0.5 and 5 eV, a small sphere of it in water absorbs with its most prominent peak at 0.83 eV, where its cross-section for each volume is 22 μm² per μm³ and ε is −3.8 + 3.2i for the polarisation that absorbs most. By 5 eV that cross-section has risen further, to 54. The sphere's plasmon needs ε₁ near −3.5 and a small ε₂.", "From 5.88 eV to 6.57 eV, ε₁ is negative for one polarisation and positive for another, and that is the widest of several such stretches. But to count as hyperbolic it has to be larger in size than ε₂ in both, and no such range is 0.05 eV wide. Within that stretch it comes nearest at 6.06 eV, where ε is −0.11 + 6.8i along a, 0.35 + 6.2i along b and −0.33 + 5.8i along c."]}, "run_times": {"this_property": ["r²SCAN single point with independent-particle optics (10 atoms, 336 k-points, 83 empty bands): 48 min on 4 vCPUs (AMD EPYC)."]}}